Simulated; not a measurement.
{"formula": "Lu2O2(SO4)", "space_group": "C2/c", "property": "refractive index and optical absorption", "method": {"name": "r²SCAN by independent particles, moved to HSE06's gap, without excitons, local fields, phonons or spin–orbit coupling", "program": "dft", "known_error": "In our tests on 54 crystals with direct gaps over 1.2 eV, it missed the refractive index measured below the gap by 3% on average, while Abbe numbers were about a quarter too high, and absorption near the edge was often only half the measured."}, "notes": ["r²SCAN puts lutetium's filled 4f level too high, so it may form the valence top here or mix into it, where a real crystal's doesn't.", "The onsets share the error of HSE06's gap. In our tests on 19 crystals other than halides to which it gave over 6 eV, HSE06 missed the measured gap, mostly an edge of absorption, by 0.65 eV on average, and was usually too narrow.", "The remaining notes are on the crystal's structure and ground state.", "The gap in r²SCAN is typically 20 to 30% too narrow, by our tests."], "caution": "Some of these results are doubtful; see the notes after them.", "values": {"refractive_index_at_long_wavelengths": 1.88, "electronic_permittivity": 3.52, "refractive_index_at_589_nm": 1.9, "refractive_index_at_589_nm_by_polarisation": {"perpendicular to the bc plane": 1.86, "along c": 1.91, "along b": 1.91}, "birefringence_at_long_wavelengths": 0.049, "birefringence_at_589_nm": 0.052, "abbe_number": 65, "onset_of_direct_absorption_at_1_per_μm_eV": 7.34, "onset_above_band_gap_eV": 0.07, "onset_of_direct_absorption_at_10_per_μm_eV": 7.54, "direct_absorption_at_589_nm_per_μm": 0, "efficiency_of_an_ideal_solar_cell_0.5_μm_thick_by_direct_absorption_percent": 0.0}, "structure": {"cell": {"a": 13.087, "b": 4.11, "c": 7.904, "beta": 108.33}, "sites": [["Lu", "8f", 0.173, 0.0108, 0.0847], ["S", "4e", 0, 0.4441, 0.25], ["O", "8f", -0.0002, 0.2294, 0.4015], ["O", "8f", 0.0968, 0.3532, 0.8006], ["O", "8f", 0.2447, 0.4781, 0.6231]], "relaxed_in": "r²SCAN", "starting_structure": "a guess, made by putting other elements into another crystal's structure, and relaxing or resizing it with learned potentials"}, "ground_state": {"method": "r²SCAN", "program": "dft", "energy_above_hull_meV_per_atom": 0, "magnetic_order": "none"}, "notes_on_the_results": {"notes": ["Every transition is moved up by 1.21 eV, which makes the least direct gap 7.32 eV, as in HSE06. The band gap in HSE06 is 7.27 eV, and without phonons nothing is absorbed between the two.", "The transition across r²SCAN's least direct gap, at Γ, is allowed: its Kane energy 2|p|²/m is 1.54 eV, as a mean over polarisations. Another strong transition lies only 0.08 eV higher, and isn't counted.", "Some polarisation reaches 1 per μm at 7.32 eV, and at 8.14 eV all of them do, a spread of 0.81 eV. The first polarisation lies along c and the last perpendicular to the bc plane, 86° apart.", "Up to 14 eV, the mean ε₂, smoothed by 0.1 eV, has peaks of 1.8 at 8.1 eV, 5.0 at 9.6 eV and 6.5 at 11.5 eV.", "Spin–orbit coupling, which is left out, narrows the band gap by 0.07 eV, and may move the onsets by as much.", "The remaining notes are on the crystal's structure and ground state.", "Learned potentials relaxed some other structures of this formula and put them higher, and DFT didn't calculate them, so one may still be lower."]}, "run_times": {"this_property": ["HSE06 single point with band energies (18 atoms, 30 k-points, bands at 6 k-points): 12 s on 16 vCPUs (AMD EPYC).", "r²SCAN single point with independent-particle optics (18 atoms, 108 k-points, 163 bands, k·p interpolation between the k-points): 1.9 min on 4 vCPUs (Intel Xeon).", "r²SCAN single point with independent-particle optics (18 atoms, 108 k-points, 1 k-point for the optics, 54 empty bands): 46 s on 4 vCPUs (Intel Xeon).", "Together these used 14 vCPU-minutes."]}}